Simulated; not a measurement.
{"formula": "CuMnGaSe3", "space_group": "Cm", "property": "lattice thermal conductivity", "of": {"temperature_K": 600}, "method": {"name": "the phonons' Boltzmann equation with three-phonon, four-phonon and isotope scattering but none by spins, and wave-like tunnelling between branches, on forces from r²SCAN", "program": "The DFT code, phono3py 4.13 and FourPhonon 1.3, with our own scripts for the force constants", "known_error": "In our tests near 300 K, some in PBEsol, crystals that were too anharmonic for this method or had imaginary modes came out at 0.3 to 4 times the measured value."}, "notes": ["The crystal is taken as perfectly ordered, and any mixing of its elements on one kind of site, as in a solid solution, would usually lower the conductivity, and greatly if their masses differ widely.", "An element's sites are numbered in the order in which the structure lists them.", "Wavevectors q are in the reciprocal axes of the conventional cell.", "The remaining notes are on the crystal's structure and ground state.", "r²SCAN can choose the wrong magnetic order, or give one to a crystal that really has none."], "caution": "Some of these results are doubtful; see the notes after them.", "values": {"conductivity_W_per_m_K": null}, "structure": {"cell": {"a": 13.312, "b": 3.984, "c": 5.724, "beta": 115.42}, "sites": [["Cu", "2a", 0, 0, 0], ["Mn", "2a", 0.3331, 0, 0.3249], ["Ga", "2a", 0.6611, 0, 0.6381], ["Se", "2a", 0.1585, 0, 0.8938], ["Se", "2a", 0.5013, 0, 0.2332], ["Se", "2a", 0.8334, 0, 0.5933]], "relaxed_in": "r²SCAN", "starting_structure": "a calculated one, made by putting other elements into a structure from the Materials Project or the Crystallography Open Database and relaxing it with the learned potential PET-OMat"}, "ground_state": {"method": "r²SCAN", "program": "dft", "energy_above_hull_meV_per_atom": 22, "magnetic_order": "antiferromagnetic"}, "notes_on_the_results": {"notes": ["The conductivity isn't settled, since in displacements as large as thermal motion's at 600 K the cubic forces are 31.4% of the harmonic ones, and we trust force constants of the lattice at rest only up to 30%. Its phonons' widths are on average 5.6% of their frequencies. The fitted force constants give no imaginary phonon.", "The solution itself came to 2.43 W/(m K), as a mean over directions. That and the figures below may be far off, and count as no values. In our tests, crystals that were too anharmonic mostly came out at 0.4 to 0.9 times their measured conductivities, but CuI at 4 times. The force constants were fitted to the forces in 118 randomly displaced supercells, without the long-range forces of Born charges, which couldn't be calculated.", "By direction, the solution came to 2.20 W/(m K) along a, 2.76 along b and 2.27 along c, and its principal values are 2.18, 2.36 and 2.76. The lowest lies 19° from a.", "The forces are those of the antiferromagnetic state that was calculated, at 0 K. Its spins then have less symmetry than the crystal, so the fit averages the force constants over their domains, and misses the harmonic forces by 0.9%. Heat that the spins carry is left out, and so is their scattering of phonons. That scattering would lower the lattice's part, above all where the spins are disordered. In our test at 300 K, MnF₂, MnO and MnTe, and NiO and Fe₂O₃ with a U, came out at 0.7 to 1.4 times their measured conductivities, but Cr₂O₃ at 3.4 times.", "The heat capacity is 1.79 MJ/(m³ K). In displacements as large as classical thermal motion's, the cubic forces are 31% of the harmonic ones. The strongest bonds set that figure, which says little of a loosely held atom. Over all the modes, most of which carry little heat, the phonons' widths are on average 5.6% of their frequencies, and would be 3.2% without four-phonon scattering. Four-phonon collisions make 27% of the scattering of those that carry the heat.", "Half of the heat is carried by phonons below 31 cm⁻¹, and nine tenths below 83, in a spectrum that reaches 274. Half is carried by free paths of over 44 nm, in modes that hold 0.53% of the heat capacity. Half is carried by phonons that are faster than 2.2 km/s, and half by those that live longer than 19 ps. These medians follow whichever modes still carry the heat, so more scattering can raise them.", "By frequency, in steps of 20 cm⁻¹ from zero, the shares of the heat are 25, 39, 18, 7, 5 and 3%, with 3% above 120. By branch, counted from the lowest at each wavevector, the first 6 carry 30, 32, 20, 4, 2 and 3%, and the other 12 together 9%.", "These are the 8 modes with the largest shares of the heat on this mesh of 2,210 wavevectors, each with its number of equivalent wavevectors, its frequency, speed and lifetime, and their joint share: branch 2 at q = (0, 1/17, 0), ×2, 12 cm⁻¹, 2.4 km/s, 200 ps, 2.6%; branch 2 at q = (0, 0, 1/13), ×2, 12 cm⁻¹, 2.4 km/s, 220 ps, 2.5%; branch 3 at q = (0, 1/17, 0), ×2, 21 cm⁻¹, 4.2 km/s, 56 ps, 2.2%; branch 3 at q = (0, 0, 1/13), ×2, 21 cm⁻¹, 4.3 km/s, 55 ps, 2.1%; branch 3 at q = (1/5, 0, 0), ×2, 24 cm⁻¹, 4.3 km/s, 43 ps, 1.8%; branch 1 at q = (0, 0, 1/13), ×2, 10 cm⁻¹, 2.3 km/s, 160 ps, 1.8%; branch 3 at q = (1/5, 0, −1/13), ×2, 25 cm⁻¹, 4.3 km/s, 41 ps, 1.8%; branch 2 at q = (0, 1/17, 1/13), ×4, 16 cm⁻¹, 2.5 km/s, 69 ps, 1.6%. The modes nearest Γ also stand for the longer waves that the mesh misses, so their shares, and those of the lowest frequencies, depend on the mesh. The four-phonon rates are sampled at random, so the lifetime and share of a mode that is scattered mostly that way can be far off.", "It would be 38% higher without four-phonon scattering, the same with one isotope of each element, and 1% lower by relaxation times, which treat every collision as resisting the flow. Tunnelling between modes gives 6% of it, or 0.15 W/(m K), which is left out of the shares of the heat above. Our own correction for the longest sound waves, which phono3py's mesh samples poorly, gives 13% of the conductivity. In grains of 100 nm, whose walls scatter every phonon, it is 1.56 W/(m K), or 64% as much. That includes 0.15 W/(m K) of tunnelling, which was calculated again with the walls' scattering added to the modes' widths. Of the heat in those grains, tunnelling aside, half is carried below 42 cm⁻¹ and nine tenths below 99, and the lowest three branches carry 72%. With tunnelling, the conductivity within such a grain is 1.40 W/(m K) along a, 1.85 along b and 1.36 along c. Tunnelling isn't calculated again for the mean values without four-phonon scattering and with one isotope of each element, but is held at 0.15 W/(m K).", "By the fitted force constants, the lowest optical mode at Γ is 55 cm⁻¹, moving the atoms mostly along b, with 47% of its kinetic energy on Se (25% on Se2 and 22% on Se3), 33% on Cu and 19% on Mn; and the lowest mode of the waves that double the cell, at the zone-boundary point q = (1, 0, 0), is 35 cm⁻¹, moving the atoms mostly along b, with 52% of its kinetic energy on Se (21% on Se2 and 20% on Se1), 21% on Cu and 18% on Ga. Under 40 cm⁻¹ the fit can be off by tens of cm⁻¹, and can hide a weak instability. A mode can be low because its atoms are heavy, so these shares needn't show which atom is held most loosely.", "At 600 K its phonons are strongly damped. Heat then also shifts their frequencies, which is left out, and can change the value by a third or more.", "A separate calculation of its harmonic spectrum, by frozen waves, found no imaginary mode at its own wavevectors.", "The remaining notes are on the crystal's structure and ground state.", "Without a U, the gap in r²SCAN of a compound with moments on an open d shell can be several times too narrow."]}, "run_times": {"this_property": ["Drawing of randomly displaced supercells: 2 s on 4 vCPUs (Intel Xeon).", "r²SCAN single point, 122 runs (spin-polarised): from 14 s (36 atoms, 6 k-points) to 82 s (60 atoms, 12 k-points) on 16 vCPUs, summing to 74 min.", "PBEsol+U single point, 4 runs (12 atoms, spin-polarised): from 11 s (24 k-points, light settings) to 26 s (48 k-points) on 4 vCPUs (AMD EPYC), summing to 78 s.", "PBEsol+U single point, 2 runs (12 atoms, spin-polarised): 22 s (160 k-points) and 26 s (192 k-points) on 16 vCPUs (AMD EPYC).", "PBEsol+U search for the lowest filling of the orbitals, 2 runs (12 atoms, 12 k-points, spin-polarised, light settings): 11 to 22 s each on 4 vCPUs (AMD EPYC).", "PBEsol+U relaxation (12 atoms, 80 k-points, spin-polarised, 6 steps): 39 s on 16 vCPUs (AMD EPYC).", "PBEsol+U single point with band energies, 2 runs (12 atoms, 160 k-points, spin-polarised): 22 s (bands at 14 k-points) and 58 s (bands at 245 k-points) on 16 vCPUs (AMD EPYC).", "phono3py and FourPhonon, phonon Boltzmann transport with three-phonon scattering and randomly sampled four-phonon processes, after a fit of force constants to given forces (6 atoms, 2,210 three-phonon q-points): 5.6 min on 16 vCPUs (Intel Xeon).", "Together these used 22 vCPU-hours."]}}